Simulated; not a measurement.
{"formula": "BaMg2Sn2", "space_group": "P4/nmm", "property": "surface energy and work function", "of": {"face": "(0 0 1)", "terminations": ["half a plane of Ba, with Sn at 1.53 Å, 2 Mg at 3.13 Å, Sn at 4.73 Å and Ba at 6.26 Å beneath it as cut", "half a plane of Ba, with Sn at 1.37 Å beneath it as cut"]}, "method": {"name": "r²SCAN on a slab", "program": "dft", "known_error": "In our r²SCAN tests, work functions were 0.2 eV too low on average and up to 0.7 (37 faces of 16 crystals), and five elements' mean surface energies within 21% of measurement; compounds' are untested."}, "notes": ["The surface stress is rough: in our test on one face of a metal, it went from 0.8 to 1.9 N/m with the mesh and the thickness.", "The cut leaves half of one plane on each side, and a face that ends in a whole plane can have very different values.", "The cut breaks 16.5 Ba–Mg (3.88 to 3.98 Å), 16.5 Ba–Sn (3.74 to 3.80 Å) and 4.1 Sn–Sn (2.89 Å) bonds per nm², for the two new faces together.", "The slab's two sides differ, so its energy and stress are their means, and any pair of numbers is in the order of the terminations.", "The slab is bare and stoichiometric. A learned potential (PET-OMat) chose its cut and starting positions, from which r²SCAN relaxed it, with its middle held. A reconstruction may have been missed, and no other thickness was tried.", "The values leave out spin–orbit coupling."], "values": {"mean_surface_energy_J_per_m2": 0.78, "work_function_eV": [2.86, 3.03], "mean_tensile_surface_stress_averaged_over_directions_N_per_m": 0.7, "outer_atoms_move_out_from_slab_middle_A": [{"Ba": -0.28}, {"Ba": -0.27}]}, "structure": {"origin_choice": 2, "cell": {"a": 4.918, "c": 24.321}, "sites": [["Ba", "2c", 0.25, 0.25, 0.1287], ["Ba", "2c", 0.25, 0.25, 0.6205], ["Mg", "2a", 0.75, 0.25, 0], ["Mg", "2c", 0.25, 0.25, 0.4342], ["Mg", "4f", 0.75, 0.25, 0.2519], ["Sn", "2b", 0.75, 0.25, 0.5], ["Sn", "2c", 0.25, 0.25, 0.3179], ["Sn", "2c", 0.25, 0.25, 0.8151], ["Sn", "2c", 0.25, 0.25, 0.9341]], "relaxed_in": "r²SCAN", "starting_structure": "a calculated one from the Materials Project", "slab": {"atoms": 40, "thickness_A": 24.3, "surface_cell": {"a": 4.92, "b": 9.84, "gamma": 90.0}}}, "ground_state": {"method": "r²SCAN", "program": "dft", "energy_above_hull_meV_per_atom": 0, "magnetic_order": "none"}, "notes_on_the_results": {"notes": ["Another cut of this face gives 0.77 J/m², as the mean of its two sides."]}, "run_times": {"this_property": ["The learned potential PET-OMat, first guess at the structure, which DFT may not use (20 atoms): 7 s on 4 vCPUs (Intel Xeon).", "The learned potential PET-OMat, screening and relaxations of candidate slabs, 3 runs (at most 112 atoms): from 29 s (1 face) to 3.7 min (15 faces) on 16 vCPUs (AMD EPYC), summing to 5.0 min.", "r²SCAN relaxation in a fixed cell, 4 runs (cell with vacuum): from 35 s (20 atoms, 64 k-points, 5 steps) to 5.1 min (80 atoms, 8 k-points, 9 steps) on 16 vCPUs (Intel Xeon), summing to 11 min.", "r²SCAN single point, 8 runs: from 20 s (20 atoms, 363 k-points) to 4.1 min (80 atoms, 22 k-points, cell with vacuum) on 16 vCPUs (Intel Xeon), summing to 11 min.", "Together these used 7.2 vCPU-hours.", "These runs were for 4 cuts of its faces together."]}}